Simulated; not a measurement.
{"formula": "SrAl2Te4", "space_group": "P4/nbm", "property": "electric field gradients and quadrupole couplings", "method": {"name": "r²SCAN+rVV10", "program": "dft", "known_error": "In our tests on 74 crystals, 83 quadrupole couplings of various elements lay typically 10% from the measured ones, and within 25% four times in five, though small ones can be far off."}, "notes": ["The gradients are for atoms at rest. Vzz is the tensor's principal value of largest size. A coupling is the size of eQVzz/h, for the isotope's tabulated quadrupole moment Q (Stone, IAEA, INDC(NDS)-0833, 2021). A site's number counts its element's sites in the structure's order.", "Spin–orbit coupling is left out, which can move the gradients at and beside Te. In our tests it moved some heavy elements' by next to nothing, and Bi's in Bi₂Se₃ by over half.", "The remaining notes are on the crystal's structure and ground state.", "The gap in r²SCAN+rVV10 is typically 20 to 30% too narrow, by our tests.", "With spin–orbit coupling a gap in r²SCAN+rVV10 is usually too narrow, so it needn't be nearer the real one than the gap without."], "structure": {"origin_choice": 2, "cell": {"a": 8.291, "c": 6.71}, "sites": [["Sr", "2a", 0.25, 0.25, 0], ["Al", "2c", 0.75, 0.25, 0], ["Al", "2d", 0.75, 0.25, 0.5], ["Te", "8m", 0.077, 0.923, 0.2495]], "relaxed_in": "r²SCAN+rVV10", "starting_structure": "a guess, made by putting other elements into another crystal's structure, and relaxing or resizing it with learned potentials"}, "values": {"sites": {"Sr": {"Vzz_1e21_V_per_m2": 1.94, "asymmetry": 0.0, "isotope": "87Sr", "quadrupole_coupling_size_MHz": 14.3, "highest_NQR_line_MHz": 2.38}, "Al1": {"Vzz_1e21_V_per_m2": -0.27, "asymmetry": 0.0, "Vzz_axis": "along c", "isotope": "27Al", "quadrupole_coupling_size_MHz": 0.959, "highest_NQR_line_MHz": 0.288}, "Al2": {"Vzz_1e21_V_per_m2": -0.3, "asymmetry": 0.0, "Vzz_axis": "along c", "isotope": "27Al", "quadrupole_coupling_size_MHz": 1.07, "highest_NQR_line_MHz": 0.321}, "Te": {"Vzz_1e21_V_per_m2": -24.1, "asymmetry": 0.45}}}, "ground_state": {"method": "r²SCAN+rVV10", "program": "dft", "energy_above_hull_meV_per_atom": 0, "magnetic_order": "none"}, "notes_on_the_results": {"notes": ["By Löwdin's projections, Al1's p orbital along the axis of Vzz holds 0.59 electrons, and the two across it 0.63 each on average; Al2's p orbital along the axis of Vzz holds 0.58 electrons, and the two across it 0.60 each on average. These counts move charge from anions to cations, so they compare only between sites with like neighbours, and to about 0.03 electron. In our tests an imbalance of under 0.2 electron followed the gradient poorly."]}, "run_times": {"this_property": ["r²SCAN+rVV10 single point with electric field gradients (14 atoms, 96 k-points): 23 s on 4 vCPUs (AMD EPYC).", "r²SCAN+rVV10 single point (14 atoms, 96 k-points): 35 s on 4 vCPUs (AMD EPYC).", "Together these used 3.9 vCPU-minutes."]}}